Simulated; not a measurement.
{"formula": "ZrV2", "space_group": "Fd-3m", "property": "relaxed structure and ground state", "method": {"name": "vdW-DF3-opt2", "program": "VASP 6.6.1", "in_general": "The crystal is relaxed with density functional theory in VASP, a plane-wave PAW code, using vdW-DF3-opt2, a nonlocal van der Waals functional, with spin. DFT starts from a learned potential's guess (PET-MAD or PET-OMat) where that lies near the starting structure, and from the starting structure too where the guess goes far. A few collinear magnetic orders are tried wherever a moment survives, and the relaxation keeps the starting symmetry unless such an order lowers it. All this is at 0 K, for perfectly ordered crystals, without zero-point energy, spin–orbit coupling or a Hubbard U. VASP gives the energies, forces and stresses, and our own optimiser moves the atoms and the cell, with the stress corrected for the finite cutoff."}, "values": {"volume_Å3_per_atom": 16.14, "density_g_per_cm3": 6.62, "formation_energy_eV_per_atom": 0.042, "band_gap_eV": 0.0, "magnetic_order": "none"}, "structure": {"origin_choice": 2, "cell": {"a": 7.29}, "sites": [["Zr", "8a", 0.125, 0.125, 0.125], ["V", "16d", 0.5, 0.5, 0.5]], "relaxed_in": "vdW-DF3-opt2", "starting_structure": "a measured one from the Crystallography Open Database", "before_relaxation": {"space_group": "Fd-3m", "origin_choice": 2, "cell": {"a": 7.439}, "sites": [["Zr", "8a", 0.125, 0.125, 0.125], ["V", "16d", 0.5, 0.5, 0.5]]}}, "measured": ["Measured at an unlisted temperature: a = 7.439 Å (Physica Status Solidi, Sectio A: Applied Research 31, 655, 1975; COD 1539828). The relaxed volume is 5.9% smaller."], "notes_on_the_results": {"notes": ["Relaxed ZrV₂: space group Fd-3m, 6 atoms in the primitive cell, 16.14 Å³ per atom, 6.62 g/cm³", "Neighbours: Zr has 12 V at 3.02 Å and 4 Zr at 3.16 Å. V has 6 V at 2.58 Å and 6 Zr at 3.02 Å [icosahedron].", "Formation energy: 0.042 eV per atom, from hcp Zr (space group P6_3/mmc) and bcc V (space group Im-3m).", "Magnetism: no moments. No lower state came from starting with parallel or opposed spins.", "Band gap (vdW-DF3-opt2): none, so it is a metal. The density of states at the Fermi level, averaged over about 0.1 eV, is 1.78 per eV per atom."]}, "run_times": {"this_calculation": ["VASP, vdW-DF3-opt2 single point, 10 runs: from 39 s (6 atoms, 6×6×6 k-mesh, light settings) to 7.4 min (12 atoms, 108 k-points, spin-polarised, light settings) on 16 vCPUs, summing to 22 min.", "The learned potential PET-OMat, finite-difference Hessian to precondition DFT's relaxation (6 atoms): 7 s on 4 vCPUs (Intel Xeon).", "VASP, vdW-DF3-opt2 relaxation (6 atoms, 6×6×6 k-mesh, 3 steps): 63 s on 16 vCPUs (AMD EPYC).", "VASP, vdW-DF3-opt2 single point with band energies (6 atoms, 8×8×8 k-mesh, bands at 51 k-points): 1.8 min on 16 vCPUs (AMD EPYC).", "Together these used 6.7 vCPU-hours."]}}